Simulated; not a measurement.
{"formula": "InSb", "space_group": "F-43m", "property": "surface energy and band edges", "of": {"face": "(1 1 1)", "terminations": ["Sb, with In at 0.94 Å beneath it as cut", "In, with Sb at 0.94 Å beneath it as cut"]}, "method": {"name": "r²SCAN+rVV10 on a slab", "program": "dft"}, "notes": ["The cut breaks 5.4 In–Sb (2.82 Å) bonds per nm², for the two new faces together.", "The slab's two sides differ, so its energy and stress are their means, and any pair of numbers is in the order of the terminations.", "The slab is bare and stoichiometric. A learned potential (PET-OMat) chose its cut.", "The values leave out spin–orbit coupling.", "The remaining notes are on the crystal's structure and ground state.", "With spin–orbit coupling a gap in r²SCAN+rVV10 is usually too narrow, so it needn't be nearer the real one than the gap without."], "caution": "Some of these results are doubtful; see the notes after them.", "values": {"mean_surface_energy_J_per_m2": null, "ionisation_energy_eV": null, "electron_affinity_eV": null}, "structure": {"cell": {"a": 6.522}, "sites": [["In", "4a", 0, 0, 0], ["Sb", "4c", 0.25, 0.25, 0.25]], "relaxed_in": "r²SCAN+rVV10", "starting_structure": "a measured one from the Crystallography Open Database", "slab": {"atoms": 12, "thickness_A": 22.6, "surface_cell": {"a": 4.61, "b": 4.61, "gamma": 120.0}}}, "measured": ["The measured electron affinity is 4.59 eV (quoted by Menon et al., Nanoscale Advances, 2023).", "A measured value depends on the face, and on how clean and flat the surface was."], "ground_state": {"method": "r²SCAN+rVV10", "program": "dft", "energy_above_hull_meV_per_atom": 0, "magnetic_order": "none"}, "notes_on_the_results": {"notes": ["As cut, the slab seems to have an electric field inside, from a polar cut or from charge that passes between its sides, and it wasn't relaxed. Another termination of this face needn't have one. Such a field tilts a slab's levels, and makes its energy depend on its thickness. So its figures are unreliable, and none is given as a value.", "The remaining notes are on the crystal's structure and ground state.", "In r²SCAN+rVV10, a gap as narrow as this crystal's is often half the real one, or less."], "on_the_method": {"known_error": "None applies, since it gives no value."}}, "run_times": {"this_property": ["The learned potential PET-OMat, first guess at the structure, which DFT may not use (2 atoms): 9 s on 4 vCPUs (AMD EPYC).", "The learned potential PET-OMat, screening and relaxations of candidate slabs, 4 runs (at most 128 atoms): from 34 s (1 face) to 77 s (7 faces) on 16 vCPUs (AMD EPYC), summing to 3.2 min.", "r²SCAN+rVV10 relaxation in a fixed cell, 6 runs (cell with vacuum): from 1.7 min (14 atoms, 20 k-points, 3 steps) to 15 min (44 atoms, 9 k-points, 5 steps) on 16 vCPUs (Intel Xeon), summing to 35 min.", "r²SCAN+rVV10 single point, 9 runs: from 6 s (2 atoms, 525 k-points) to 70 s (20 atoms, 9 k-points, cell with vacuum) on 4 vCPUs, summing to 5.0 min.", "r²SCAN+rVV10 single point, 10 runs: from 26 s (12 atoms, 144 k-points, cell with vacuum) to 10 min (44 atoms, 42 k-points, cell with vacuum) on 16 vCPUs, summing to 29 min.", "r²SCAN+rVV10 single point with band energies, 3 runs (cell with vacuum): from 96 s (20 atoms, 35 k-points, bands at 22 k-points) to 5.7 min (44 atoms, 16 k-points, bands at 17 k-points) on 16 vCPUs, summing to 10 min.", "r²SCAN+rVV10 single point with band energies, 2 runs (2 atoms, bands at 1 k-point): 4 s (6×6×6 k-mesh) and 5 s (7×7×7 k-mesh) on 4 vCPUs (Intel Xeon).", "HSE06 single point, 4 runs: from 5 s (2 atoms, 6×6×6 k-mesh) to 31 min (32 atoms, 6 k-points, cell with vacuum) on 16 vCPUs, summing to 37 min.", "HSE06 single point with band energies, 3 runs (2 atoms, 6×6×6 k-mesh, bands at 2 k-points): 9 to 21 s each on 16 vCPUs (Intel Xeon), summing to 40 s.", "Together these used 31 vCPU-hours.", "These runs were for 4 cuts of its faces together."]}}